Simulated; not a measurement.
{"formula": "Cu2ZrTeSeS", "space_group": "C2/m", "property": "orbital make-up of the electronic states", "method": {"name": "r²SCAN, with Löwdin's projections of the states", "program": "our DFT code", "known_error": "In our tests on 61 crystals, our DFT code and VASP agreed within 0.05 eV on a centre and 1 point on a share nine times in ten, but another choice of orbitals often changes a share by 10 to 60% of itself, and typically moves a centre by 0.1 eV, or by 0.3 for an early metal's d and 0.7 for a metal's p."}, "notes": ["Our DFT code projects the states on free atoms' orbitals, made orthogonal by Löwdin's method, and our own script averages over energy, so counts and shares are approximate.", "A shell's centre is the mean energy of the middle 80% of its filled states, over all its element's atoms, and its marks are the means around their 10% and 90% points. Its count includes its share of the bonds, so a formally empty shell has one too.", "Energies are from the valence-band top, and states are counted down to −12 eV, or −17 for Zr 4d, Te 5s, Te 5p, Se 4p and S 3p. A shell may have gaps between its marks, so its centre is a mean and needn't be a level. Weight in a distant band can pull a mark far out, and the centre too.", "The shares of the highest filled and the lowest empty state are means over any states that are degenerate with them. Those within 0.3 eV can differ, since a flatter band nearby can outweigh that state.", "The rest of the states lies in shells that aren't named, such as most elements' outer s, or in no orbital, as between the atoms. Most metals' empty p shells aren't projected on, so their neighbours' counts and shares take in part of that weight.", "These states are calculated without spin–orbit coupling, which would split Se 4p and Te 5p.", "The remaining notes are on the crystal's structure and ground state.", "r²SCAN puts Cu's and Ag's filled d levels too high, so such a compound's gap is typically 0.6 to 1.1 eV too narrow, and can close."], "structure": {"cell": {"a": 19.474, "b": 3.951, "c": 7.251, "beta": 99.82}, "sites": [["Cu", "4i", 0.0435, 0, 0.1631], ["Cu", "4i", 0.289, 0, 0.5767], ["Zr", "4i", 0.3622, 0, 0.9545], ["Te", "4i", 0.2511, 0, 0.2196], ["Se", "4i", 0.4162, 0, 0.6553], ["S", "4i", 0.0787, 0, 0.869]], "relaxed_in": "r²SCAN", "starting_structure": "a calculated one from the Open Quantum Materials Database"}, "values": {"filled_shells": {"Cu 3d": {"electrons_per_atom": 9.7, "centre_eV": -2.97, "lower_mark_eV": -4.4, "upper_mark_eV": -1.7}, "Zr 4d": {"electrons_per_atom": 2.9, "centre_eV": null, "lower_mark_eV": null, "upper_mark_eV": -1.4}, "Te 5s": {"electrons_per_atom": 1.8, "centre_eV": -12.1, "lower_mark_eV": -12.6, "upper_mark_eV": -9.0}, "Te 5p": {"electrons_per_atom": 4.6, "centre_eV": -3.66, "lower_mark_eV": -5.9, "upper_mark_eV": -1.2}, "Se 4p": {"electrons_per_atom": 4.6, "centre_eV": -3.55, "lower_mark_eV": -5.4, "upper_mark_eV": -1.3}, "S 3p": {"electrons_per_atom": 4.7, "centre_eV": -4.36, "lower_mark_eV": -5.9, "upper_mark_eV": -1.8}}, "shares_within_0.3_eV_of_the_valence_band_top_percent": {"Te 5p": 53, "Cu 3d": 22, "Zr 4d": 12, "S 3p": 8, "Se 4p": 3, "the rest": 3}, "shares_within_0.3_eV_of_the_conduction_band_bottom_percent": {"Zr 4d": 68, "S 3p": 9, "Te 5p": 5, "Cu 3d": 4, "Se 4p": 1, "Te 5s": 1, "the rest": 11}, "shares_of_the_highest_filled_state_percent": {"Te 5p": 57, "Cu 3d": 20, "Zr 4d": 11, "S 3p": 8, "Se 4p": 2, "the rest": 2}, "shares_of_the_lowest_empty_state_percent": {"Zr 4d": 72, "S 3p": 9, "Cu 3d": 3, "Te 5s": 2, "Te 5p": 1, "Se 4p": 1, "the rest": 12}}, "ground_state": {"method": "r²SCAN", "program": "our DFT code", "energy_above_hull_meV_per_atom": 33, "magnetic_order": "none"}, "notes_on_the_results": {"notes": ["Part of Zr 4d lies far down, among the s bands, which pull its lower mark down to −9.1 eV, and can pull its centre too, which comes out at −3.72 eV, so neither is given as a value."]}, "run_times": {"this_property": ["Our DFT code, r²SCAN single point with density of states (12 atoms, 256 k-points, 1,568-point k-mesh for the density of states): 82 s on 16 vCPUs (AMD EPYC)."]}}